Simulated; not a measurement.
{"formula": "SiO2", "space_group": "P4_32_12", "property": "spin–orbit splittings at the band edges", "method": {"name": "r²SCAN with spin–orbit coupling", "program": "dft", "known_error": "In our tests on 11 semiconductors with no atom heavier than tellurium, r²SCAN's split-off energies were typically 5% under the measured ones (in Carrier and Wei, arXiv:cond-mat/0403409), while its gaps are usually too narrow, and its spin splittings have had only one test against measurement (Sakano et al., arXiv:1205.3005)."}, "notes": ["The bands, and so the gap, were made self-consistent with spin–orbit coupling, with no atom moved.", "The remaining notes are on the crystal's structure and ground state.", "A real form can lie above another if it is made at high pressure or temperature. DFT can also misrank two forms, as r²SCAN puts rutile above anatase, and hcp Co above bcc.", "The gap in r²SCAN is typically 20 to 30% too narrow, by our tests."], "caution": "The crystal's structure or ground state is in some doubt; see the notes after the results.", "structure": {"cell": {"a": 7.527, "c": 8.645}, "sites": [["Si", "4a", 0.085, 0.085, 0], ["Si", "8b", 0.1194, 0.6749, 0.999], ["O", "8b", 0.0576, 0.3753, 0.404], ["O", "8b", 0.1191, 0.8836, 0.4521], ["O", "8b", 0.1359, 0.2057, 0.1469]], "relaxed_in": "r²SCAN", "starting_structure": "a measured one from the Crystallography Open Database"}, "values": {"r²SCAN_gap_without_the_coupling_eV": 6.36, "r²SCAN_gap_with_the_coupling_eV": 6.35, "valence_top_at": "X", "conduction_bottom_at": "Γ", "valence_spin_splitting_meV": 0, "valence_spin_splitting_coefficient_α_eV_Å": "under 0.05", "conduction_spin_splitting_meV": 0, "conduction_spin_splitting_coefficient_α_eV_Å": "under 0.05"}, "measured": ["Measured on SiO2 (phase not stated): band gap 9.0 eV (300 K).", "Measured on SiO2 (amorphous, fused silica): band gap 9.0 eV (298 K).", "Measured on SiO2 (amorphous, fused silica): band gap 8.7 eV."], "ground_state": {"method": "r²SCAN", "program": "dft", "energy_above_hull_meV_per_atom": 11, "magnetic_order": "none"}, "notes_on_the_results": {"notes": ["Without the coupling, neither edge is a threefold level that lies clear of the other bands, so no split-off energy is given.", "Spins at the valence edge: the band's two branches lie within 1 meV of each other. Near X they have no splitting that is linear in k, or one with a coefficient under 0.05 eV Å.", "Spins at the conduction edge: the band's two branches lie within 1 meV of each other. Near Γ they have no splitting that is linear in k, or one with a coefficient under 0.05 eV Å.", "The remaining notes are on the crystal's structure and ground state.", "The crystal lies 11 meV per atom above another structure of this formula, a measured one (COD 9005017) in space group P3_221."]}, "run_times": {"this_property": ["r²SCAN+SOC single point with band energies (36 atoms, 3×3×3 k-mesh, with a search for the band edges): 12 min on 16 vCPUs (AMD EPYC)."]}}